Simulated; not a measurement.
{"material": "amorphous SiO₂/largely crystalline HfO₂ with an oxide layer of 50% Cs and 50% Sc", "family": "dipole layers between amorphous silica and largely crystalline hafnia", "design": {"dopant": "Cs", "codopant": "Sc", "share": 50}, "added_cations_1e14_per_cm2": {"Cs": 3.63, "Sc": 3.63}, "method": "Learned potentials made this structure. NEP89 quenched the two films, and PET-MAD relaxed them, and then, with every mass set to 25 u, melted the middle of the stack at 5000 K, held it at 3200 K for 4.5 ps, cooled it to 1400 K in 9 ps and then to 100 K, and relaxed it. r²SCAN at 500 eV (PAW, Γ point, dipole correction) then relaxed it for up to 12 steps, towards 0.12 eV/Å. Atoms tagged 0 stayed where the potentials put them, and those tagged 2 moved as one body. The undoped stacks' and crystalline oxides' values were calculated beforehand in the DFT code, with the same PAW files. A threshold shift is the vacuum step of a blank, which is the same stack with a layer of HfO₂, less this stack's.", "check_against_measurements": "This method missed its check: for six elements, differences between mean shifts were 0.32 V off, where 0.25 was allowed and predicting no change gives 0.44. That supports a large change's direction, and not its size. The other quantities are unchecked. No measured shift was compared for Cs. Measured with Sc alone, in other stacks: −0.05 V for a whole film of its oxide, with fixed charge taken out (Adachi et al., ECS Transactions 11(4), 157, 2007).", "limits": "There is no silicon channel, gate metal or fixed charge, and the layer was put at the interface by hand. The potentials have no explicit long-range electrostatics. PET-MAD's energies favour large dipoles more than r²SCAN's do, so it probably exaggerates differences between layers. The slab's free faces can set its gap. The melt's height is fixed by an assumed volume for each oxide, which the added thickness mostly repeats.", "note": "This is one small glass. Its step scatters from glass to glass by 0.6 to 1.2 V, depending on the layer, so only the mean of many is a prediction. A state's shares are as the DFT code divides it among the atoms, and another division would give other shares.", "zero_of_the_shifts": "The blank only adds HfO₂ to HfO₂, which should shift nothing, yet its vacuum step lies 0.26 ± 0.05 V from that of the stack with no layer, for an unknown cause. So the zero of these shifts is unsure by about that much, and those from the blank were mostly more negative than the measured ones.", "threshold_shift_of_all_cells_V": {"mean": -1.004, "standard_error": 0.094, "cells": 127, "mean_from_the_stack_with_no_layer": -0.738}, "r2SCAN": {"vacuum_step_hafnia_less_silica_eV": 0.457, "slab_gap_eV": 3.113, "highest_filled_state_shares": {"Si": 0.0, "O": 0.95, "Hf": 0.05, "Cs": 0.0, "Sc": 0.0}, "lowest_empty_state_shares": {"Si": 0.04, "O": 0.29, "Hf": 0.0, "Cs": 0.02, "Sc": 0.66}, "threshold_shift_V": -1.965, "largest_force_left_eV_per_angstrom": 0.235, "dopants": {"Cs": {"effective_coordination_number": 5.43, "oxygen_bond_angstrom": 3.091, "share_of_its_oxygens_on_Si": 0.62, "share_of_its_oxygens_on_Hf": 0.38}, "Sc": {"effective_coordination_number": 4.23, "oxygen_bond_angstrom": 2.041, "share_of_its_oxygens_on_Si": 0.47, "share_of_its_oxygens_on_Hf": 0.53}}, "Si_O_Si_bridges": 44, "oxygens_on_one_Si": 8, "O_O_bonds": 0}, "structure_from_the_learned_potentials": {"cell_angstrom": [10.5, 10.5, 30.0], "elements": "Si O O O O O O Si O Si O O Si O Si Si O O O O O O O Si O Si Si Si O Si O O Si O Si O O O Si Si O O O O O O Si Si O O O O O O Si Si O O O O O Si Si O O O O Si O Si O Si O Hf Hf O Hf Hf Hf O O Hf Hf O O Hf Hf O Hf O O O O O O O Hf O Hf Hf O O O Hf O O O O O O Hf O O Hf O O O Hf O O O Hf O O O Hf O Hf O O O O O O O Hf Hf O Hf Hf O O O O Cs Cs Sc O O O Cs O O Sc O O Sc O Cs Sc", "tags": "0001010101010001011001101010100111000001011010011110001100101100101111101222212122212212112121222111122122112211111112222221122111212121122121111111111111111111", "positions_angstrom": [[4.192, 7.309, 6.446], [10.113, 2.678, 7.122], [5.676, 0.878, 5.324], [8.347, 7.482, 14.003], [7.445, 2.252, 6.829], [6.276, 6.118, 15.297], [2.158, 2.069, 6.6], [7.615, 6.018, 14.418], [2.629, 6.923, 6.218], [0.053, 5.169, 12.33], [1.363, 6.406, 8.546], [2.619, 5.399, 10.669], [7.486, 5.762, 8.78], [6.693, 7.176, 8.667], [5.198, 10.013, 6.143], [8.476, 0.302, 10.012], [8.448, 8.192, 6.579], [7.678, 5.252, 10.295], [10.31, 9.18, 13.229], [10.499, 6.681, 6.179], [5.989, 3.708, 5.456], [4.082, 3.477, 9.611], [1.866, 7.92, 10.451], [3.377, 1.341, 7.396], [9.782, 0.015, 10.953], [1.363, 6.176, 6.919], [1.141, 2.604, 13.643], [5.959, 2.256, 6.206], [4.934, 1.509, 12.149], [1.162, 3.162, 7.282], [6.44, 9.789, 7.164], [7.083, 5.47, 12.935], [1.491, 6.413, 10.126], [7.128, 1.156, 13.558], [8.837, 1.728, 7.427], [5.156, 6.067, 6.086], [8.263, 9.516, 8.982], [6.666, 4.734, 7.826], [5.213, 7.354, 9.284], [7.69, 4.535, 11.755], [4.788, 8.552, 5.54], [6.953, 3.117, 11.616], [5.044, 5.919, 10.094], [4.737, 2.256, 7.306], [7.164, 0.572, 10.939], [1.644, 3.34, 8.838], [6.424, 5.077, 6.232], [6.638, 1.601, 12.148], [0.375, 1.326, 12.984], [1.114, 4.045, 12.836], [9.202, 4.3, 12.263], [8.926, 6.031, 8.097], [8.643, 1.626, 9.034], [3.774, 10.405, 6.812], [3.705, 2.541, 12.353], [9.973, 7.771, 14.024], [4.245, 7.67, 8.043], [7.83, 5.786, 5.731], [4.8, 8.544, 10.31], [1.404, 4.589, 6.595], [1.869, 10.138, 11.756], [0.34, 10.382, 12.216], [8.938, 6.659, 6.586], [8.978, 0.225, 6.814], [0.546, 2.76, 15.103], [2.813, 1.052, 8.893], [0.186, 5.799, 10.84], [2.747, 2.55, 9.683], [2.541, 2.228, 11.222], [4.075, 4.763, 10.635], [0.004, 7.791, 15.551], [8.029, 9.513, 7.372], [7.799, 9.689, 20.991], [9.58, 1.595, 24.249], [4.332, 9.428, 23.148], [0.833, 7.989, 24.673], [6.081, 1.593, 24.25], [0.818, 3.339, 19.03], [9.58, 6.844, 24.248], [4.368, 9.719, 20.993], [2.582, 8.312, 22.856], [7.83, 9.431, 23.152], [2.581, 6.841, 24.245], [4.317, 4.47, 20.917], [0.828, 5.548, 24.615], [0.831, 4.178, 23.147], [9.623, 5.817, 20.597], [7.826, 5.551, 24.622], [2.543, 0.734, 20.42], [0.827, 9.72, 21.034], [7.832, 2.743, 24.676], [0.303, 4.757, 17.158], [6.081, 3.064, 22.86], [2.563, 9.738, 19.04], [7.832, 7.992, 24.676], [4.33, 7.989, 24.674], [7.83, 4.181, 23.15], [7.997, 1.663, 20.423], [7.729, 8.312, 19.009], [6.081, 0.603, 20.434], [9.583, 9.549, 19.003], [2.581, 3.061, 22.855], [4.329, 2.74, 24.674], [4.287, 8.402, 19.475], [7.826, 0.302, 24.624], [9.569, 0.342, 22.665], [6.068, 9.632, 18.967], [6.037, 2.003, 18.889], [0.833, 2.74, 24.673], [2.576, 0.337, 22.663], [2.584, 5.796, 20.557], [9.503, 4.35, 19.314], [4.307, 7.024, 20.936], [4.286, 3.299, 19.079], [6.187, 4.552, 19.158], [10.05, 7.008, 18.838], [2.543, 4.547, 18.99], [0.832, 9.428, 23.148], [9.58, 8.316, 22.86], [6.076, 0.34, 22.664], [0.828, 0.298, 24.617], [4.331, 4.178, 23.147], [2.578, 5.587, 22.663], [9.885, 2.269, 17.945], [7.768, 4.473, 21.065], [6.081, 6.841, 24.249], [6.075, 5.59, 22.662], [6.062, 5.874, 20.615], [0.652, 1.707, 20.392], [2.585, 2.06, 18.768], [4.331, 0.298, 24.62], [0.869, 7.015, 20.974], [6.082, 8.314, 22.861], [7.673, 3.824, 17.185], [9.569, 5.591, 22.663], [7.778, 3.264, 19.165], [9.539, 0.389, 20.554], [9.581, 3.065, 22.86], [2.581, 1.592, 24.247], [0.911, 8.366, 19.51], [4.331, 5.547, 24.619], [7.862, 6.983, 20.499], [5.773, 7.098, 18.86], [0.882, 4.455, 20.964], [5.699, 1.571, 15.964], [2.701, 5.358, 15.552], [9.589, 3.495, 16.33], [7.898, 7.194, 17.389], [8.816, 5.247, 15.215], [4.263, 4.075, 12.114], [5.985, 8.843, 13.043], [4.689, 4.086, 17.226], [4.301, 1.712, 20.644], [9.69, 6.457, 16.864], [2.595, 7.259, 19.014], [2.82, 2.359, 13.711], [6.265, 5.336, 17.186], [0.173, 6.474, 13.29], [0.989, 0.136, 16.429], [2.959, 9.433, 10.332]]}, "structure_after_r2SCAN": {"cell_angstrom": [10.5, 10.5, 30.0], "elements": "Si O O O O O O Si O Si O O Si O Si Si O O O O O O O Si O Si Si Si O Si O O Si O Si O O O Si Si O O O O O O Si Si O O O O O O Si Si O O O O O Si Si O O O O Si O Si O Si O Hf Hf O Hf Hf Hf O O Hf Hf O O Hf Hf O Hf O O O O O O O Hf O Hf Hf O O O Hf O O O O O O Hf O O Hf O O O Hf O O O Hf O O O Hf O Hf O O O O O O O Hf Hf O Hf Hf O O O O Cs Cs Sc O O O Cs O O Sc O O Sc O Cs Sc", "tags": "0001010101010001011001101010100111000001011010011110001100101100101111101222212122212212112121222111122122112211111112222221122111212121122121111111111111111111", "positions_angstrom": [[4.192, 7.309, 6.446], [10.113, 2.678, 7.122], [5.676, 0.878, 5.324], [8.416, 7.653, 13.571], [7.445, 2.252, 6.829], [6.358, 6.688, 15.011], [2.158, 2.069, 6.6], [7.65, 6.28, 14.158], [2.629, 6.923, 6.218], [0.044, 5.216, 12.277], [1.363, 6.406, 8.546], [2.64, 5.485, 10.688], [7.486, 5.762, 8.78], [6.693, 7.176, 8.667], [5.198, 10.013, 6.143], [8.46, 0.314, 10.017], [8.448, 8.192, 6.579], [7.699, 5.216, 10.258], [10.476, 9.266, 13.136], [10.499, 6.681, 6.179], [5.989, 3.708, 5.456], [4.07, 3.516, 9.604], [1.798, 7.965, 10.44], [3.377, 1.341, 7.396], [9.796, 0.079, 10.913], [1.363, 6.176, 6.919], [1.092, 2.715, 13.633], [5.959, 2.256, 6.206], [4.919, 1.56, 12.179], [1.162, 3.162, 7.282], [6.44, 9.789, 7.164], [7.009, 5.545, 12.816], [1.474, 6.442, 10.126], [7.114, 1.219, 13.591], [8.837, 1.728, 7.427], [5.156, 6.067, 6.086], [8.263, 9.516, 8.982], [6.666, 4.734, 7.826], [5.213, 7.354, 9.284], [7.68, 4.552, 11.733], [4.788, 8.552, 5.54], [6.947, 3.133, 11.613], [5.061, 5.918, 10.076], [4.737, 2.256, 7.306], [7.16, 0.592, 10.961], [1.644, 3.34, 8.838], [6.424, 5.077, 6.232], [6.632, 1.634, 12.172], [0.402, 1.4, 12.948], [1.119, 4.105, 12.764], [9.184, 4.36, 12.272], [8.926, 6.031, 8.097], [8.643, 1.626, 9.034], [3.774, 10.405, 6.812], [3.68, 2.584, 12.375], [10.024, 7.848, 13.844], [4.245, 7.67, 8.043], [7.83, 5.786, 5.731], [4.812, 8.548, 10.304], [1.404, 4.589, 6.595], [1.913, 10.277, 11.601], [0.4, 10.482, 12.132], [8.938, 6.659, 6.586], [8.978, 0.225, 6.814], [0.365, 2.935, 15.026], [2.813, 1.052, 8.893], [0.162, 5.766, 10.755], [2.755, 2.566, 9.687], [2.534, 2.292, 11.224], [4.071, 4.792, 10.645], [-0.071, 7.902, 15.395], [8.029, 9.513, 7.372], [7.748, 10.783, 20.625], [9.539, 2.732, 23.954], [4.292, 10.566, 22.854], [0.793, 9.126, 24.378], [6.04, 2.73, 23.955], [0.832, 4.391, 18.863], [9.539, 7.982, 23.953], [4.322, 10.828, 20.697], [2.541, 9.449, 22.561], [7.789, 10.568, 22.857], [2.541, 7.978, 23.95], [4.276, 5.598, 20.654], [0.787, 6.686, 24.32], [0.79, 5.315, 22.852], [9.602, 6.948, 20.312], [7.785, 6.688, 24.327], [2.508, 1.803, 20.167], [0.742, 10.852, 20.708], [7.791, 3.88, 24.381], [0.349, 5.09, 16.916], [6.041, 4.201, 22.565], [2.518, 10.823, 18.746], [7.792, 9.13, 24.381], [4.29, 9.127, 24.379], [7.789, 5.318, 22.855], [7.871, 2.789, 20.446], [7.65, 9.379, 18.694], [6.06, 1.666, 20.189], [9.5, 10.554, 18.686], [2.54, 4.198, 22.56], [4.288, 3.877, 24.379], [4.238, 9.507, 19.182], [7.786, 1.439, 24.329], [9.528, 1.479, 22.37], [6.01, 10.713, 18.629], [6.06, 3.07, 18.688], [0.793, 3.877, 24.378], [2.536, 1.474, 22.368], [2.56, 6.925, 20.277], [9.442, 5.594, 18.883], [4.27, 8.144, 20.657], [4.269, 4.35, 18.892], [6.138, 5.598, 18.949], [10.17, 8.021, 18.488], [2.512, 5.624, 18.749], [0.791, 10.565, 22.853], [9.539, 9.453, 22.566], [6.036, 1.478, 22.369], [0.787, 1.436, 24.322], [4.29, 5.316, 22.852], [2.537, 6.724, 22.368], [9.474, 3.044, 18.255], [7.807, 5.604, 20.776], [6.041, 7.979, 23.954], [6.034, 6.727, 22.367], [6.021, 6.996, 20.328], [0.673, 2.826, 20.245], [2.529, 3.145, 18.54], [4.291, 1.436, 24.325], [0.841, 8.145, 20.712], [6.041, 9.452, 22.566], [7.713, 4.808, 17.046], [9.528, 6.728, 22.368], [7.784, 4.29, 19.067], [9.48, 1.589, 20.13], [9.54, 4.203, 22.566], [2.54, 2.729, 23.952], [0.882, 9.468, 19.231], [4.29, 6.685, 24.324], [7.84, 8.092, 20.182], [5.715, 8.182, 18.577], [0.796, 5.573, 20.652], [5.603, 2.352, 15.914], [2.595, 5.858, 15.286], [9.474, 3.949, 16.229], [7.876, 7.995, 17.206], [8.845, 5.517, 14.926], [4.253, 4.111, 12.123], [5.788, 9.038, 13.272], [4.673, 4.984, 16.994], [4.259, 2.811, 20.386], [9.526, 6.875, 16.951], [2.569, 8.344, 18.734], [2.772, 2.435, 13.728], [6.227, 6.239, 16.989], [0.283, 6.566, 13.146], [0.359, 0.231, 15.988], [2.975, 9.417, 10.261]]}, "run_times": ["melt and quench of 2 cells with the learned potential PET-MAD, 64 runs (160 atoms): 2,066 to 4,854 s each on 4 vCPUs (AMD EPYC, Intel Xeon).", "r²SCAN relaxation, 127 runs (160 atoms): 124 to 1,353 s each on 16 vCPUs (AMD EPYC, Intel Xeon).", "HSE06 single point, 4 runs (160 atoms): 469 to 1,361 s each on 16 vCPUs (AMD EPYC, Intel Xeon)."]}